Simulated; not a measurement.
{"formula": "C20H14F2O3", "space_group": "P-1", "property": "Bader charges", "method": {"name": "r²SCAN+rVV10, with Bader's analysis of the density", "program": "our DFT code", "known_error": "In our tests on over 100 crystals, our DFT code's and VASP's mean charges of an element differed by 0.01 e in the median, and by about 0.3 e at most, in perchlorates, where our DFT code's match a calculation with all the electrons."}, "notes": ["Sites are numbered by element in the order of the structure's list, and are given only where an element's atoms differ by 0.05 e or more.", "A Bader charge is not an oxidation state: in a salt it's usually smaller, and in an alloy it also counts how the atoms share the space.", "Our own script averages the atoms' charges, and gives any maximum of the density on a bond between two like atoms of a non-metal or metalloid to those atoms.", "The remaining notes are on the crystal's structure and ground state.", "In a crystal of molecules, the gap in r²SCAN+rVV10 was typically 35 to 45% narrower than by G₀W₀ in our tests."], "values": {"mean_charges_e": {"C": 0.19, "H": 0.09, "O": -1.19, "F": -0.69}, "charges_of_unlike_sites_e": {"C1": 0.01, "C2": 0.44, "C3": 0.48, "C4": 0.02, "C5": 0.0, "C6": 0.0, "C7": 0.43, "C8": 0.01, "C9": 0.5, "C10": -0.02, "C11": -0.01, "C12": 0.46, "C13": 0.0, "C14": 0.01, "C15": 1.01, "C16": -0.02, "C17": 0.01, "C18": -0.05, "C19": 0.47, "C20": 0.01, "H1": 0.09, "H2": 0.09, "H3": 0.08, "H4": 0.09, "H5": 0.1, "H6": 0.07, "H7": 0.13, "H8": 0.09, "H9": 0.08, "H10": 0.13, "H11": 0.04, "H12": 0.05, "H13": 0.09, "H14": 0.09}, "mean_basin_volumes_Å3": {"C": 10.1, "H": 6.3, "O": 14.5, "F": 16.6}}, "structure": {"cell": {"a": 6.402, "b": 9.238, "c": 13.203, "alpha": 101.7, "beta": 99.96, "gamma": 93.06}, "sites": [["C", "2i", 0.013, 0.3095, -0.0039], ["C", "2i", 0.0177, 0.6186, 0.8224], ["C", "2i", 0.0898, 0.2167, 0.6339], ["C", "2i", 0.0931, 0.3497, 0.7053], ["C", "2i", 0.0835, 0.0173, 0.21], ["C", "2i", 0.1106, 0.6808, 0.9262], ["C", "2i", 0.1172, 0.924, 0.2805], ["C", "2i", 0.1544, 0.2128, 0.5381], ["C", "2i", 0.1518, 0.4824, 0.679], ["C", "2i", 0.1975, 0.4324, 0.2061], ["C", "2i", 0.2171, 0.3452, 0.5148], ["C", "2i", 0.2251, 0.3632, 0.0251], ["C", "2i", 0.2195, 0.4833, 0.5833], ["C", "2i", 0.2343, 0.0358, 0.1482], ["C", "2i", 0.291, 0.6162, 0.5472], ["C", "2i", 0.2992, 0.848, 0.2909], ["C", "2i", 0.3205, 0.4242, 0.1285], ["C", "2i", 0.3493, 0.7636, 0.6227], ["C", "2i", 0.4134, 0.9589, 0.1588], ["C", "2i", 0.4476, 0.8645, 0.2278], ["H", "2i", 0.061, 0.9268, 0.7973], ["H", "2i", 0.0559, 0.7381, 0.0855], ["H", "2i", 0.044, 0.3511, 0.7796], ["H", "2i", 0.1506, 0.1075, 0.4837], ["H", "2i", 0.2119, 0.1071, 0.0923], ["H", "2i", 0.2068, 0.8101, 0.6455], ["H", "2i", 0.2658, 0.4803, 0.288], ["H", "2i", 0.278, 0.7209, 0.9463], ["H", "2i", 0.2652, 0.3461, 0.4403], ["H", "2i", 0.3242, 0.7764, 0.3469], ["H", "2i", 0.4271, 0.8394, 0.5844], ["H", "2i", 0.4528, 0.7528, 0.6952], ["H", "2i", 0.4874, 0.4649, 0.1476], ["H", "2i", 0.4109, 0.1944, 0.7676], ["O", "2i", 0.0322, 0.0833, 0.6559], ["O", "2i", 0.1445, 0.615, 0.7467], ["O", "2i", 0.3096, 0.604, 0.455], ["F", "2i", 0.3449, 0.3557, 0.9495], ["F", "2i", 0.4374, 0.0229, 0.8996]], "relaxed_in": "r²SCAN+rVV10", "starting_structure": "a measured one from the Crystallography Open Database"}, "ground_state": {"method": "r²SCAN+rVV10", "program": "our DFT code", "energy_above_hull_meV_per_atom": 263, "magnetic_order": "none"}, "notes_on_the_results": {"notes": ["The remaining notes are on the crystal's structure and ground state.", "Its volume ends 10% smaller than in the measured structure from which it began. The calculation leaves out thermal and zero-point expansion."]}, "run_times": {"this_property": ["Our DFT code, r²SCAN+rVV10 single point with Bader charges (78 atoms, 60 k-points): 44 s on 16 vCPUs (Intel Xeon)."]}}